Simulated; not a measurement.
{"material": "amorphous SiO₂/largely crystalline HfO₂ with an oxide layer of 75% Sn and 25% Na", "family": "dipole layers between amorphous silica and largely crystalline hafnia", "design": {"dopant": "Na", "codopant": "Sn", "share": 75}, "added_cations_1e14_per_cm2": {"Na": 1.81, "Sn": 5.44}, "method": "Learned potentials made this structure. NEP89 quenched the two films, and PET-MAD relaxed them, and then, with every mass set to 25 u, melted the middle of the stack at 5000 K, held it at 3200 K for 4.5 ps, cooled it to 1400 K in 9 ps and then to 100 K, and relaxed it. r²SCAN at 500 eV (PAW, Γ point, dipole correction) then relaxed it for up to 12 steps, towards 0.12 eV/Å. Atoms tagged 0 stayed where the potentials put them, and those tagged 2 moved as one body. The undoped stacks' and crystalline oxides' values were calculated beforehand in the DFT code, with the same PAW files. A threshold shift is the vacuum step of a blank, which is the same stack with a layer of HfO₂, less this stack's.", "check_against_measurements": "This method missed its check: for six elements, differences between mean shifts were 0.32 V off, where 0.25 was allowed and predicting no change gives 0.44. That supports a large change's direction, and not its size. The other quantities are unchecked. No measured shift was compared for Na. No measured shift was compared for Sn.", "limits": "There is no silicon channel, gate metal or fixed charge, and the layer was put at the interface by hand. The potentials have no explicit long-range electrostatics. PET-MAD's energies favour large dipoles more than r²SCAN's do, so it probably exaggerates differences between layers. The slab's free faces can set its gap. The melt's height is fixed by an assumed volume for each oxide, which the added thickness mostly repeats.", "note": "This is one small glass. Its step scatters from glass to glass by 0.6 to 1.2 V, depending on the layer, so only the mean of many is a prediction. A state's shares are as the DFT code divides it among the atoms, and another division would give other shares.", "zero_of_the_shifts": "The blank only adds HfO₂ to HfO₂, which should shift nothing, yet its vacuum step lies 0.26 ± 0.05 V from that of the stack with no layer, for an unknown cause. So the zero of these shifts is unsure by about that much, and those from the blank were mostly more negative than the measured ones.", "threshold_shift_of_all_cells_V": {"mean": -0.454, "standard_error": 0.077, "cells": 123, "mean_from_the_stack_with_no_layer": -0.196}, "r2SCAN": {"vacuum_step_hafnia_less_silica_eV": -1.709, "slab_gap_eV": 1.458, "highest_filled_state_shares": {"Si": 0.06, "O": 0.93, "Hf": 0.0, "Sn": 0.0, "Na": 0.01}, "lowest_empty_state_shares": {"Si": 0.01, "O": 0.56, "Hf": 0.04, "Sn": 0.38, "Na": 0.01}, "threshold_shift_V": 0.181, "largest_force_left_eV_per_angstrom": 0.111, "dopants": {"Na": {"effective_coordination_number": 5.21, "oxygen_bond_angstrom": 2.376, "share_of_its_oxygens_on_Si": 0.5, "share_of_its_oxygens_on_Hf": 0.5}, "Sn": {"effective_coordination_number": 4.82, "oxygen_bond_angstrom": 2.03, "share_of_its_oxygens_on_Si": 0.24, "share_of_its_oxygens_on_Hf": 0.62}}, "Si_O_Si_bridges": 46, "oxygens_on_one_Si": 5, "O_O_bonds": 0}, "structure_from_the_learned_potentials": {"cell_angstrom": [10.5, 10.5, 29.0], "elements": "Si O O O O O O O O O Si O Si O O Si Si Si O O O O Si O O O O O Si O O Si O O O Si Si O O O O O O O O Si O Si O O Si Si Si O Si Si Si Si O O Si O O Si O O O Si O O Si O O O Hf Hf Hf O O Hf Hf O O O O Hf O O O Hf O O Hf O O O Hf O O Hf Hf Hf O Hf O O O O Hf O Hf O O O Hf Hf O O O O Hf O Hf O Hf O O O O Hf O O O O O O O Hf O O O O Hf Hf O O Sn Sn Na Na Sn O O O Sn O O O O O O O O Sn Sn", "tags": "101111111000101100001001001001001111110001001000101111111000110011000111211211111111222211121212121221211221222221112122212122121222112111211222111111111111111111111", "positions_angstrom": [[6.834, 4.367, 11.442], [1.604, 3.578, 8.572], [8.863, 1.503, 9.835], [0.66, 2.47, 10.834], [8.011, 5.425, 11.754], [8.124, 9.557, 9.582], [7.43, 0.278, 11.739], [6.163, 4.638, 9.973], [5.718, 9.079, 10.428], [5.848, 6.997, 8.934], [1.526, 3.075, 7.038], [8.261, 9.441, 5.307], [8.29, 1.604, 11.359], [1.726, 1.472, 6.973], [9.972, 7.124, 11.98], [0.148, 7.323, 13.467], [8.939, 3.014, 5.953], [4.393, 4.19, 6.98], [9.164, 0.213, 7.43], [5.529, 4.785, 5.922], [3.134, 2.922, 10.59], [5.599, 0.946, 6.136], [9.341, 0.075, 5.813], [1.382, 8.393, 13.236], [7.541, 5.536, 7.492], [2.897, 3.779, 6.375], [7.32, 2.864, 11.498], [0.413, 10.182, 5.551], [8.28, 0.438, 8.751], [0.85, 5.853, 13.622], [4.138, 5.215, 8.213], [7.196, 8.347, 5.939], [1.11, 3.28, 13.194], [7.622, 8.102, 11.775], [2.09, 0.718, 9.475], [0.701, 1.856, 12.405], [1.631, 9.636, 9.391], [5.674, 4.598, 12.542], [1.435, 9.415, 7.791], [3.192, 10.084, 5.903], [8.231, 4.339, 5.25], [0.584, 0.966, 13.905], [5.116, 2.912, 7.676], [6.744, 0.899, 8.466], [8.474, 6.785, 9.638], [7.1, 5.345, 5.932], [7.702, 2.66, 6.977], [7.386, 6.855, 8.435], [3.094, 8.876, 9.874], [7.171, 6.848, 5.252], [1.664, 3.539, 10.179], [5.03, 5.706, 9.497], [2.946, 1.31, 10.697], [9.499, 1.826, 12.43], [4.461, 9.754, 9.716], [8.548, 6.871, 11.266], [7.22, 9.405, 10.91], [1.708, 10.411, 6.534], [7.702, 8.119, 7.469], [9.097, 1.572, 5.162], [1.614, 4.75, 12.752], [3.177, 4.975, 13.062], [4.488, 10.1, 8.132], [6.295, 1.896, 7.274], [0.5, 9.109, 10.299], [4.378, 0.611, 10.641], [5.653, 8.899, 5.957], [4.717, 10.113, 6.522], [10.487, 3.394, 6.464], [1.458, 4.912, 11.082], [4.488, 5.684, 12.454], [4.192, 6.073, 10.86], [4.692, 5.956, 23.838], [4.436, 7.387, 16.932], [3.23, 9.174, 17.061], [6.131, 9.459, 22.312], [10.249, 5.679, 18.699], [4.084, 4.395, 18.023], [1.666, 8.173, 17.926], [7.484, 0.501, 19.704], [2.463, 7.832, 19.774], [1.221, 4.25, 18.22], [6.694, 2.428, 20.114], [6.26, 5.904, 20.11], [2.251, 5.958, 23.787], [0.881, 2.458, 22.306], [9.943, 9.457, 23.838], [5.016, 0.708, 22.02], [1.164, 6.094, 20.121], [5.246, 6.005, 18.245], [6.982, 7.348, 17.968], [10.265, 7.708, 22.024], [2.572, 0.827, 19.68], [5.018, 7.706, 22.025], [9.654, 7.61, 14.692], [10.267, 4.208, 22.022], [10.325, 9.61, 18.53], [2.251, 2.458, 23.78], [6.59, 0.549, 17.866], [8.797, 4.206, 23.415], [6.134, 2.457, 22.316], [7.522, 4.266, 19.755], [9.943, 5.957, 23.838], [7.804, 7.722, 19.735], [3.571, 9.435, 19.198], [5.017, 4.206, 22.024], [2.292, 0.705, 21.824], [6.402, 9.363, 20.216], [0.882, 5.958, 22.312], [2.251, 9.461, 23.785], [3.545, 4.205, 23.412], [7.502, 2.46, 23.794], [7.545, 4.203, 21.831], [8.047, 0.889, 14.563], [2.742, 4.26, 19.536], [8.51, 7.554, 16.369], [7.544, 0.713, 21.831], [1.084, 2.373, 20.1], [7.544, 7.707, 21.83], [4.692, 9.456, 23.836], [3.545, 0.706, 23.41], [6.738, 4.447, 17.822], [6.131, 5.956, 22.314], [8.741, 2.546, 16.693], [3.546, 7.706, 23.413], [7.501, 9.461, 23.785], [1.202, 0.7, 18.134], [2.295, 4.209, 21.826], [1.119, 9.477, 20.206], [8.796, 7.707, 23.414], [9.945, 2.456, 23.835], [10.265, 0.707, 22.02], [8.795, 5.956, 20.074], [3.706, 6.27, 19.594], [4.692, 2.455, 23.838], [1.706, 9.96, 15.891], [9.269, 0.976, 18.822], [10.483, 2.453, 18.188], [7.502, 5.958, 23.787], [9.297, 3.842, 19.014], [8.882, 9.406, 19.931], [2.294, 7.707, 21.83], [0.882, 9.458, 22.31], [8.797, 0.707, 23.414], [8.65, 3.886, 14.368], [4.867, 6.999, 13.3], [5.397, 7.602, 15.092], [7.55, 0.141, 16.245], [5.201, 2.387, 18.088], [1.68, 7.314, 10.895], [2.275, 10.005, 13.916], [2.093, 0.86, 12.069], [6.924, 6.202, 15.556], [3.901, 8.998, 15.031], [9.573, 2.158, 14.739], [3.648, 2.45, 19.773], [0.68, 2.507, 16.172], [3.629, 0.759, 17.414], [6.92, 8.82, 15.555], [3.311, 1.174, 14.418], [9.31, 5.653, 16.82], [9.596, 7.628, 18.309], [9.126, 9.556, 16.814], [2.304, 1.424, 16.081], [7.916, 4.411, 16.12]]}, "structure_after_r2SCAN": {"cell_angstrom": [10.5, 10.5, 29.0], "elements": "Si O O O O O O O O O Si O Si O O Si Si Si O O O O Si O O O O O Si O O Si O O O Si Si O O O O O O O O Si O Si O O Si Si Si O Si Si Si Si O O Si O O Si O O O Si O O Si O O O Hf Hf Hf O O Hf Hf O O O O Hf O O O Hf O O Hf O O O Hf O O Hf Hf Hf O Hf O O O O Hf O Hf O O O Hf Hf O O O O Hf O Hf O Hf O O O O Hf O O O O O O O Hf O O O O Hf Hf O O Sn Sn Na Na Sn O O O Sn O O O O O O O O Sn Sn", "tags": "101111111000101100001001001001001111110001001000101111111000110011000111211211111111222211121212121221211221222221112122212122121222112111211222111111111111111111111", "positions_angstrom": [[6.743, 4.359, 11.447], [1.604, 3.578, 8.572], [8.822, 1.517, 9.838], [0.588, 2.459, 10.813], [7.917, 5.416, 11.773], [8.107, 9.553, 9.58], [7.369, 0.271, 11.713], [6.115, 4.638, 9.97], [5.669, 9.077, 10.42], [5.848, 6.997, 8.934], [1.526, 3.075, 7.038], [8.261, 9.441, 5.307], [8.19, 1.615, 11.333], [1.726, 1.472, 6.973], [9.904, 7.093, 11.955], [0.05, 7.304, 13.447], [8.939, 3.014, 5.953], [4.393, 4.19, 6.98], [9.164, 0.213, 7.43], [5.529, 4.785, 5.922], [3.059, 2.92, 10.631], [5.599, 0.946, 6.136], [9.341, 0.075, 5.813], [1.269, 8.376, 13.223], [7.541, 5.536, 7.492], [2.897, 3.779, 6.375], [7.193, 2.844, 11.488], [0.413, 10.182, 5.551], [8.28, 0.438, 8.751], [0.747, 5.834, 13.628], [4.138, 5.215, 8.213], [7.196, 8.347, 5.939], [1.014, 3.267, 13.186], [7.556, 8.087, 11.752], [2.058, 0.728, 9.466], [0.603, 1.855, 12.38], [1.591, 9.648, 9.388], [5.566, 4.587, 12.529], [1.435, 9.415, 7.791], [3.192, 10.084, 5.903], [8.231, 4.339, 5.25], [0.428, 0.94, 13.847], [5.116, 2.912, 7.676], [6.744, 0.899, 8.466], [8.455, 6.76, 9.645], [7.1, 5.345, 5.932], [7.702, 2.66, 6.977], [7.386, 6.855, 8.435], [3.045, 8.886, 9.876], [7.171, 6.848, 5.252], [1.6, 3.53, 10.176], [5.008, 5.716, 9.483], [2.891, 1.306, 10.706], [9.391, 1.889, 12.4], [4.413, 9.756, 9.711], [8.474, 6.845, 11.268], [7.173, 9.396, 10.885], [1.708, 10.411, 6.534], [7.702, 8.119, 7.469], [9.097, 1.572, 5.162], [1.507, 4.74, 12.741], [3.075, 4.958, 13.031], [4.488, 10.1, 8.132], [6.295, 1.896, 7.274], [0.45, 9.145, 10.291], [4.317, 0.599, 10.662], [5.653, 8.899, 5.957], [4.717, 10.113, 6.522], [10.487, 3.394, 6.464], [1.35, 4.899, 11.074], [4.376, 5.665, 12.404], [4.114, 6.057, 10.815], [4.471, 5.917, 23.73], [4.216, 7.364, 16.822], [3.017, 9.142, 16.979], [5.909, 9.42, 22.203], [10.02, 5.644, 18.6], [3.853, 4.37, 17.914], [1.453, 8.134, 17.821], [7.26, 0.471, 19.589], [2.23, 7.795, 19.672], [0.998, 4.219, 18.117], [6.471, 2.39, 20.006], [6.03, 5.859, 19.995], [2.029, 5.919, 23.678], [0.659, 2.419, 22.198], [9.721, 9.419, 23.729], [4.795, 0.67, 21.912], [0.947, 6.05, 20.018], [5.025, 5.972, 18.132], [6.761, 7.321, 17.87], [10.044, 7.669, 21.915], [2.353, 0.803, 19.571], [4.796, 7.668, 21.916], [9.517, 7.576, 14.645], [10.045, 4.17, 21.914], [10.104, 9.579, 18.433], [2.029, 2.42, 23.671], [6.385, 0.528, 17.74], [8.575, 4.168, 23.307], [5.912, 2.419, 22.208], [7.296, 4.23, 19.649], [9.721, 5.918, 23.729], [7.578, 7.696, 19.633], [3.34, 9.387, 19.112], [4.795, 4.168, 21.915], [2.07, 0.667, 21.716], [6.181, 9.33, 20.1], [0.66, 5.92, 22.203], [2.029, 9.423, 23.676], [3.323, 4.167, 23.304], [7.28, 2.422, 23.685], [7.323, 4.164, 21.722], [7.86, 0.886, 14.462], [2.518, 4.252, 19.424], [8.309, 7.524, 16.272], [7.322, 0.674, 21.723], [0.851, 2.324, 19.994], [7.322, 7.669, 21.722], [4.47, 9.418, 23.727], [3.323, 0.667, 23.301], [6.516, 4.413, 17.709], [5.909, 5.918, 22.205], [8.527, 2.525, 16.594], [3.324, 7.667, 23.305], [7.28, 9.422, 23.676], [0.986, 0.674, 18.021], [2.073, 4.17, 21.717], [0.891, 9.442, 20.101], [8.574, 7.668, 23.306], [9.723, 2.418, 23.727], [10.044, 0.668, 21.911], [8.566, 5.922, 19.964], [3.491, 6.254, 19.478], [4.47, 2.416, 23.73], [1.527, 9.941, 15.806], [9.05, 0.942, 18.734], [10.254, 2.422, 18.098], [7.28, 5.92, 23.678], [9.07, 3.806, 18.921], [8.656, 9.375, 19.824], [2.072, 7.668, 21.721], [0.66, 9.419, 22.202], [8.575, 0.668, 23.306], [8.46, 3.87, 14.28], [4.727, 7.006, 13.218], [5.202, 7.597, 15.01], [7.34, 0.118, 16.121], [4.977, 2.363, 17.987], [1.538, 7.273, 10.798], [2.136, 10.019, 13.848], [1.995, 0.841, 12.049], [6.715, 6.18, 15.467], [3.736, 9.011, 14.946], [9.386, 2.147, 14.647], [3.411, 2.435, 19.68], [0.467, 2.471, 16.096], [3.415, 0.738, 17.37], [6.735, 8.796, 15.445], [3.148, 1.19, 14.407], [9.076, 5.614, 16.735], [9.39, 7.598, 18.21], [8.899, 9.534, 16.726], [2.098, 1.402, 16.036], [7.696, 4.38, 16.018]]}, "run_times": ["melt and quench of 2 cells with the learned potential PET-MAD, 64 runs (165 atoms): 2,116 to 9,102 s each on 4 vCPUs (AMD EPYC, Intel Xeon).", "r²SCAN relaxation, 128 runs (165 atoms): 138 to 1,027 s each on 16 vCPUs (AMD EPYC, Intel Xeon).", "HSE06 single point, 4 runs (165 atoms): 750 to 912 s each on 16 vCPUs (Intel Xeon)."]}